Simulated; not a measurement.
{"formula": "CsBr", "space_group": "Pm-3m", "property": "relaxed structure and ground state", "method": {"name": "MS2", "program": "VASP 6.6.1", "in_general": "The crystal is relaxed with density functional theory in VASP, a plane-wave PAW code, using MS2, a meta-GGA functional, with spin. DFT starts from a learned potential's guess (PET-MAD or PET-OMat) where that lies near the starting structure, and from the starting structure too where the guess goes far. A few collinear magnetic orders are tried wherever a moment survives, and the relaxation keeps the starting symmetry unless such an order lowers it. All this is at 0 K, for perfectly ordered crystals, without zero-point energy, spin–orbit coupling, a Hubbard U or long-range dispersion forces. VASP gives the energies, forces and stresses, and our own optimiser moves the atoms and the cell, with the stress corrected for the finite cutoff. In our tests, runs on one structure settled in states up to 0.17 eV per atom apart, and volumes were up to 8% too small."}, "values": {"volume_Å3_per_atom": 40.35, "density_g_per_cm3": 4.38, "formation_energy_eV_per_atom": -1.882, "band_gap_eV": 5.21, "least_direct_gap_eV": 5.21, "magnetic_order": "none"}, "structure": {"cell": {"a": 4.321}, "sites": [["Cs", "1a", 0, 0, 0], ["Br", "1b", 0.5, 0.5, 0.5]], "relaxed_in": "MS2", "starting_structure": "a measured one from the Crystallography Open Database", "before_relaxation": {"space_group": "Pm-3m", "cell": {"a": 4.286}, "sites": [["Cs", "1a", 0, 0, 0], ["Br", "1b", 0.5, 0.5, 0.5]]}}, "measured": ["Measured at an unlisted temperature: a = 4.286 Å (Wyckoff, Crystal Structures, volume 1, 1963; COD 9008788). That cell is probably in the old kX units, and so may be 0.2% too short. The relaxed volume is 2.5% larger."], "notes_on_the_results": {"notes": ["Relaxed CsBr: space group Pm-3m, 2 atoms in the primitive cell, 40.35 Å³ per atom, 4.38 g/cm³", "Neighbours: Cs has 8 Br at 3.74 Å [CsBr₈ cube]. Br has 8 Cs at 3.74 Å.", "Formation energy: −1.882 eV per atom, from bcc Cs (space group Im-3m) and solid Br₂ (space group Cmce).", "Magnetism: no moments survive from a start with parallel spins.", "Band gap (MS2): 5.21 eV, direct, at Γ. The valence bands are as high at M, to within 0.01 eV."]}, "run_times": {"this_calculation": ["The learned potential PET-MAD, first guess at the structure, which DFT may not use (2 atoms): 14 s on 4 vCPUs (Intel Xeon).", "VASP, MS2 single point (2 atoms, 54 k-points, spin-polarised, light settings): 22 s on 4 vCPUs (AMD EPYC).", "The learned potential PET-OMat, finite-difference Hessian to precondition DFT's relaxation, 2 runs (2 atoms): 10 to 11 s each on 4 vCPUs (AMD EPYC).", "VASP, MS2 relaxation, 2 runs (2 atoms, 3 steps): 49 s (54 k-points) and 62 s (256 k-points) on 4 vCPUs (AMD EPYC).", "VASP, MS2 single point with band energies (2 atoms, 108 k-points, bands at 60 k-points): 59 s on 4 vCPUs (AMD EPYC).", "Together these used 15 vCPU-minutes."]}}